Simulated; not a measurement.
{"formula": "CH6N2", "space_group": "P2_1/c", "property": "lattice thermal conductivity", "of": {"temperature_K": 300}, "method": {"name": "the phonons' Boltzmann equation with three-phonon, four-phonon and isotope scattering, and wave-like tunnelling between branches, on forces from r²SCAN+rVV10", "program": "The DFT code, phono3py 4.13 and FourPhonon 1.3, with our own scripts for the force constants", "known_error": "In our tests near 300 K, some in PBEsol, crystals that were too anharmonic for this method or had imaginary modes came out at 0.3 to 4 times the measured value."}, "notes": ["An element's sites are numbered in the order in which the structure lists them.", "Wavevectors q are in the reciprocal axes of the conventional cell.", "The remaining notes are on the crystal's structure and ground state.", "In a crystal of molecules, the gap in r²SCAN+rVV10 was typically 35 to 45% narrower than by G₀W₀ in our tests."], "caution": "Some of these results are doubtful; see the notes after them.", "structure": {"cell": {"a": 9.815, "b": 3.805, "c": 7.447, "beta": 107.51}, "sites": [["C", "4e", 0.1599, 0.0467, 0.4633], ["H", "4e", 0.0952, 0.6044, 0.8429], ["H", "4e", 0.1133, 0.1888, 0.9564], ["H", "4e", 0.1531, 0.5788, 0.0925], ["H", "4e", 0.3134, 0.1342, 0.3333], ["H", "4e", 0.3746, -0.0363, 0.0561], ["H", "4e", 0.4933, 0.2221, 0.63], ["N", "4e", 0.3071, 0.0478, 0.4612], ["N", "4e", 0.3884, 0.2178, 0.1062]], "relaxed_in": "r²SCAN+rVV10", "starting_structure": "a measured one from the Crystallography Open Database"}, "values": {"conductivity_W_per_m_K": null}, "ground_state": {"method": "r²SCAN+rVV10", "program": "dft", "energy_above_hull_meV_per_atom": 218, "magnetic_order": "none"}, "notes_on_the_results": {"notes": ["The conductivity isn't settled, since the calculation gives its phonons a mean width of 52.9% of their frequencies, counting none as over 100%, which is too wide for the method, whose limit is 8%. That width may be the method's error, since the crystal has stiff bonds, with phonons up to 3501 cm⁻¹, and where such bonds swing, as in a molecular ion, this method can overstate four-phonon scattering. Without four-phonon scattering, whose calculated rates are unsure once they are so high, the mean width would be 6.5%. The fitted force constants give no imaginary phonon.", "Much of the heat would pass by tunnelling between modes, which this method overestimates in a crystal of weakly bound layers, chains or molecules. The solution itself came to 3.20 W/(m K), as a mean over directions. That and the figures below may be far off, and count as no values. In our tests, crystals that were too anharmonic mostly came out at 0.4 to 0.9 times their measured conductivities, but CuI at 4 times. The force constants were fitted to the forces in 70 randomly displaced supercells, with Born charges found by perturbation theory with r²SCAN.", "By direction, the solution came to 2.60 W/(m K) along a, 3.38 along b and 3.53 along c, and its principal values are 2.60, 3.38 and 3.63. The lowest lies 1° from a. The lowest isn't settled, since much of it is tunnelling between modes, which this method overestimates across weakly bound layers or chains. The middle principal value, 3.38, may be too high, since 92% of it is tunnelling between modes, which this method overestimates across weakly bound chains or molecules.", "The heat capacity is 1.88 MJ/(m³ K). In displacements as large as classical thermal motion's, the cubic forces are 15% of the harmonic ones. The strongest bonds set that figure, which says little of a loosely held atom. Over all the modes, most of which carry little heat, the phonons' widths are on average 52.9% of their frequencies, and would be 6.5% without four-phonon scattering. Four-phonon collisions make 61% of the scattering of those that carry the heat.", "Half of the heat is carried by phonons below 53 cm⁻¹, and nine tenths below 146, in a spectrum that reaches 3501 and whose widest gap runs from 1692 to 2950. Half is carried by free paths of over 1.3 nm, in modes that hold 1.3% of the heat capacity. Half is carried by phonons that are faster than 2.2 km/s, and half by those that live longer than 0.46 ps. These medians follow whichever modes still carry the heat, so more scattering can raise them.", "By frequency, in steps of 20 cm⁻¹ from zero, the shares of the heat are 7, 21, 33, 10, 6, 5, 7, 4 and 3%, with 5% above 180. By branch, counted from the lowest at each wavevector, the first 6 carry 18, 30, 16, 3, 1 and 1%, and the other 102 together 30%.", "These are the 8 modes with the largest shares of the heat on this mesh of 135 wavevectors, each with its number of equivalent wavevectors, its frequency, speed and lifetime, and their joint share: branch 3 at q = (0, 1/9, 0), ×2, 44 cm⁻¹, 4.1 km/s, 1.4 ps, 5.8%; branch 2 at q = (1/3, 1/9, −1/5), ×4, 45 cm⁻¹, 2.9 km/s, 1.2 ps, 4.5%; branch 1 at q = (0, 0, 1/5), ×2, 18 cm⁻¹, 2.2 km/s, 3.6 ps, 4.1%; branch 2 at q = (0, 1/9, 0), ×2, 22 cm⁻¹, 2.4 km/s, 2.7 ps, 3.7%; branch 2 at q = (1/3, 1/9, 0), ×4, 45 cm⁻¹, 2.6 km/s, 1.1 ps, 3.5%; branch 2 at q = (0, 0, 1/5), ×2, 23 cm⁻¹, 2.7 km/s, 1.8 ps, 3.0%; branch 3 at q = (0, 0, 1/5), ×2, 35 cm⁻¹, 3.7 km/s, 0.92 ps, 2.8%; branch 3 at q = (0, 1/9, 1/5), ×4, 54 cm⁻¹, 3.8 km/s, 0.46 ps, 2.8%. The modes nearest Γ also stand for the longer waves that the mesh misses, so their shares, and those of the lowest frequencies, depend on the mesh. The four-phonon rates are sampled at random, so the lifetime and share of a mode that is scattered mostly that way can be far off.", "It would be 16% higher without four-phonon scattering, the same with one isotope of each element, and the same by relaxation times, which treat every collision as resisting the flow. Tunnelling between modes gives 95% of it, or 3.0 W/(m K), which is left out of the shares of the heat above. In grains of 100 nm, whose walls scatter every phonon, it is 3.20 W/(m K), or 100% as much. That includes 3.0 W/(m K) of tunnelling, which was calculated again with the walls' scattering added to the modes' widths. Of the heat in those grains, tunnelling aside, half is carried below 53 cm⁻¹ and nine tenths below 148, and the lowest three branches carry 63%. Tunnelling isn't calculated again for the mean values without four-phonon scattering and with one isotope of each element, but is held at 3.0 W/(m K).", "By the fitted force constants, the lowest optical mode at Γ is 66 cm⁻¹, with 55% of its kinetic energy on C, 23% on N (14% on N1) and 22% on H; and the lowest mode of the waves that double the cell, at q = (1/2, 0, 0), is 28 cm⁻¹, moving the atoms mostly along c, with 68% of its kinetic energy on N (36% on N2 and 32% on N1), 19% on C and 13% on H. Under 40 cm⁻¹ the fit can be off by tens of cm⁻¹, and can hide a weak instability. A mode can be low because its atoms are heavy, so these shares needn't show which atom is held most loosely.", "At 300 K its phonons are strongly damped. Heat then also shifts their frequencies, which is left out, and can change the value by a third or more. The widths and the four-phonon share may be too high, and the conductivity too low, since the crystal has stiff bonds, with phonons up to 3501 cm⁻¹, and where such bonds swing, as in a molecular ion, this method can overstate four-phonon scattering. Hydrogen's zero-point motion is large, and its effect on the force constants is left out. In our test, r²SCAN gave LiH 1.5 times its measured conductivity, and NaH 3 times a pressed pellet's.", "In its harmonic spectrum, by frozen waves, a mode at Γ or on the zone's boundary is too soft, beside the calculation's noise, to be sure of its frequency or that it's real.", "The remaining notes are on the crystal's structure and ground state.", "Its volume ends 8% smaller than in the measured structure from which it began. The calculation leaves out thermal and zero-point expansion."]}, "run_times": {"this_property": ["Drawing of randomly displaced supercells: 6 s on 4 vCPUs (Intel Xeon).", "r²SCAN+rVV10 single point, 74 runs: from 4 s (108 atoms, 2×2×2 k-mesh) to 25 s (144 atoms, 2×2×2 k-mesh) on 16 vCPUs, summing to 11 min.", "r²SCAN DFPT permittivity and Born charges with their ground state (36 atoms, 36 k-points, further k-points of its own for the field's response): 20 s on 16 vCPUs (Intel Xeon).", "phono3py and FourPhonon, phonon Boltzmann transport with three-phonon scattering and randomly sampled four-phonon processes, after a fit of force constants to given forces (36 atoms, 135 three-phonon q-points): 16 min on 16 vCPUs (AMD EPYC).", "Together these used 7.2 vCPU-hours."]}}